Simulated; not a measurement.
{"formula": "Ta3Al2Si4", "space_group": "C2", "property": "Bader charges", "method": {"name": "r²SCAN, with Bader's analysis of the density", "program": "our DFT code", "known_error": "In our tests on over 100 crystals, our DFT code's and VASP's mean charges of an element differed by 0.01 e in the median, and by about 0.3 e at most, in perchlorates, where our DFT code's match a calculation with all the electrons."}, "notes": ["Sites are numbered by element in the order of the structure's list, and are given only where an element's atoms differ by 0.05 e or more.", "A Bader charge is not an oxidation state: in a salt it's usually smaller, and in an alloy it also counts how the atoms share the space.", "Our own script averages the atoms' charges, and gives any maximum of the density on a bond between two like atoms of a non-metal or metalloid to those atoms.", "Electrons between the atoms, as in an electride, count as an atom's unless the density has a maximum there.", "The values leave out spin–orbit coupling."], "values": {"mean_charges_e": {"Ta": 0.48, "Al": 1.13, "Si": -0.93}, "charges_of_unlike_sites_e": {"Ta1": 0.63, "Ta2": 0.41, "Si1": -1.04, "Si2": -0.52, "Si3": -1.07}, "mean_basin_volumes_Å3": {"Ta": 16.2, "Al": 9.1, "Si": 17.2}}, "structure": {"cell": {"a": 4.826, "b": 8.382, "c": 6.693, "beta": 90.16}, "sites": [["Ta", "2a", 0, 0, 0], ["Ta", "4c", 0.2318, 0.2259, 0.6746], ["Al", "4c", 0.2457, 0.8982, 0.6622], ["Si", "2a", 0, 0.3357, 0], ["Si", "2a", 0, 0.6517, 0], ["Si", "4c", 0.2328, 0.5632, 0.6663]], "relaxed_in": "r²SCAN", "starting_structure": "a calculated one, made by putting other elements into a structure from the Materials Project or the Crystallography Open Database and relaxing it with the learned potential PET-OMat"}, "ground_state": {"method": "r²SCAN", "program": "our DFT code", "energy_above_hull_meV_per_atom": 42, "magnetic_order": "none"}, "run_times": {"this_property": ["Our DFT code, r²SCAN single point with Bader charges (9 atoms, 600 k-points): 18 s on 16 vCPUs (AMD EPYC)."]}}